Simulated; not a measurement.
{"step": "Al(N(CH3)2)* + H* → Al* + HN(CH3)2*", "face": "γ-TiAl(110)", "about": "Part of a network of reactions for the thermal atomic layer deposition of TiAl on itself. The slab was cut from the crystal at rev-vdW-DF2's lattice (a = 2.808, c = 4.064 Å), and is 8.4 Å thick, with its lowest 57% of atoms held and Al outermost. Its indices are those of the usual four-atom cell, whose a is √2 times that one. In rev-vdW-DF2 it had the lowest surface energy, by only 1 to 3%, of 8 endings of 5 low-index faces that aren't polar, each in its smallest cell, at chemical potentials midway between those of the film's equilibria with its two neighbouring solids. In rev-vdW-DF2's tests of this slab with Cl, CO and an adatom, a finer k-mesh than the energies' moved an energy of adsorption by up to 0.02 eV (1.3%), a wider cell (where the site was the same) by 0.02 eV (1.4%), and more held layers by 0.09 eV (6.0%), where the percentages are of those energies' mean size. The film is taken to be this form of the crystal, though it may grow in another, or be amorphous. The clean slab has no moment in rev-vdW-DF2, but r²SCAN+rVV10 has a magnetic state that is 5 meV an atom lower, which isn't used.", "method": "Plane-wave PAW DFT in our DFT code. rev-vdW-DF2 made the structures and vibrations, from starts that learned potentials proposed, and r²SCAN+rVV10, optB88-vdW and RPBE are single points on those structures. optB88-vdW is close kin to rev-vdW-DF2, so their agreement shows little, and RPBE has no dispersion, so it binds large fragments too weakly. A star marks what is adsorbed. Each fragment is alone in its cell on a clean face, where a film that grows is crowded and rough. Energies are electronic, with no zero-point energy unless they say so. The slab is Al48Ti36, with its lowest 48 atoms held, in a cell of 1.37 nm² by 25 Å, with a dipole correction. Its k-mesh is 2×2 shifted for structures and 3×3 for energies, which are extrapolated from a Gaussian smearing of 0.2 eV. Each energy had a search for lower electronic states. rev-vdW-DF2's also tested for a magnet, and the other methods have spin only where it found one. Wavenumbers are with the slab held still, so by the reduced mass the stretch of a bond to one of its atoms is too low, by up to about half where that atom is much the lighter. Reactants and products are each at their lowest found, and apart, from runs that aren't among those timed here. Atoms count as bonded within 1.22 times the sum of their covalent radii plus 0.1 Å, and hollows of different stacking aren't told apart.", "search": "The learned potential PET-MAD began 18 scans and 40 guesses with the bonds half made, and refined the lowest, which it also tried at 24 other places. Another learned potential climbed from 32 copies of the lowest tops. DFT tried 1 of the lowest paths, and a lower one may exist. Moves between sites and conformers are taken to be faster than the step. One calculator jumped between all these structures, which is the likely cause of any warning on its trajectory's energy.", "known_errors": ["Against 15 barriers of small molecules on Ru, Rh, Ir and NiAl, derived from measurements (three are those of functionals that match molecular beams, one of them RPBE), the mean absolute error was 0.41 eV (46% of the mean size) in rev-vdW-DF2, 0.50 (55%) in r²SCAN+rVV10, 0.35 (39%) in optB88-vdW and 0.16 (18%) in RPBE. On average rev-vdW-DF2 put the 7 from the gas 0.56 eV (77%) too low, the 5 splittings on the surface 0.29 eV (31%) too low and the 3 recombinations 0.28 eV (22%) too high. In rev-vdW-DF2, 29 differences between them of over 0.2 eV (0.87 on average) were 58% off, and 86% had the right sign. So rev-vdW-DF2 missed our pass mark (0.2 eV and 25%, with differences under 50% off and 85% right in sign). RPBE met it. Trends between faces are barely tested. No measured case had a halogen, a precursor or a large ligand, or was on Mo or a silicide.", "In all 26 whole reactions that were checked against tabulated enthalpies (of metal halides, carbonyls and RuO₄), all four methods put the way from the gaseous precursor to the film too far uphill, by a mean 1.6 to 1.9 eV a molecule (47% to 57% of the mean size). Their spread doesn't show this error, and how it's shared among the steps is unknown.", "A random 162 steps were searched again on PET-MAD alone, about three times as hard and from another seed. In rev-vdW-DF2 its top was over 0.1 eV lower (about 14% of a typical barrier) in 24, and that much higher in 11. Only 10 of the lower ones were converged saddles that lead to the products, and those were at most 0.5 eV lower.", "As a test of the program alone, VASP made r²SCAN+rVV10 single points on the same structures for 1099 steps of smaller fragments without spin. Its barriers differed from our DFT code's by a mean 0.004 eV (0.6% of their mean size), and by at most 0.03."], "outcome": "The top is a saddle that was converged on DFT's forces, with a negative curvature along its mode. DFT relaxations from its two sides gave the structures before and after it. Those could stop at 0.05 eV/Å, so either may be a shelf and no true minimum.", "top_above_the_reactants_eV": {"rev-vdW-DF2": 1.66, "r²SCAN+rVV10": 1.84, "optB88-vdW": 1.65, "RPBE": 1.56, "range": "0.28 eV, 17% of their mean size (0.19 eV without RPBE)"}, "reaction_energy_eV": {"rev-vdW-DF2": 0.83, "r²SCAN+rVV10": 0.89, "optB88-vdW": 0.85, "RPBE": 0.6, "range": "0.29 eV, 37% of their mean size (0.06 eV without RPBE)", "signs": "agree"}, "rates": {"about": "By transition-state theory, at kT/h over the highest in free energy of the top and the two sides, with no tunnelling, diffusion or count of equivalent paths. Where two fragments meet, a constant is per site, and is to be multiplied by both coverages. The adsorbate's atoms vibrate harmonically on a rigid slab, with imaginary modes and those under 50 cm⁻¹ raised to that, which understates the entropy of what is loosely bound.", "°C": [200, 300, 400], "forward": {"rev-vdW-DF2_zero_point_change_to_the_top_eV": -0.08, "rev-vdW-DF2_prefactor_over_the_top_at_300_°C_per_s": "5.4e+13", "log10_rate_constant_per_s": {"rev-vdW-DF2": [-3.2, -0.2, 1.9], "r²SCAN+rVV10": [-5.1, -1.8, 0.6], "optB88-vdW": [-3.1, -0.1, 2.0], "RPBE": [-2.1, 0.8, 2.8], "range": [3.0, 2.6, 2.2], "range_without_RPBE": [2.0, 1.7, 1.4]}}, "backward": {"rev-vdW-DF2_zero_point_change_to_the_top_eV": -0.23, "rev-vdW-DF2_prefactor_over_the_top_at_300_°C_per_s": "4.8e+12", "log10_rate_constant_per_s": {"rev-vdW-DF2": [6.2, 7.4, 8.3], "r²SCAN+rVV10": [4.9, 6.4, 7.4], "optB88-vdW": [6.5, 7.7, 8.5], "RPBE": [5.0, 6.4, 7.4], "range": [1.6, 1.3, 1.1], "range_without_RPBE": [1.6, 1.3, 1.1]}}}, "in_rev-vdW-DF2": {"apart": {"Al(N(CH3)2)*": "Al to 4 Al and 1 Ti; N to 1 Al", "H*": "H to 1 Al and 2 Ti", "Al*": "Al to 4 Al and 1 Ti", "HN(CH3)2*": "N to 1 Al"}, "along_the_path": {"before": {"eV_against_the_top_on_the_structures_mesh": -1.59, "parting_Al1–N6_Å": 2.0, "forming_N6–H11_Å": 2.85, "bonded": "Al to 4 Al and 1 Ti; N to 1 Al"}, "top": {"eV_against_the_top_on_the_structures_mesh": 0.0, "parting_Al1–N6_Å": 3.05, "forming_N6–H11_Å": 1.58, "bonded": "Al to 4 Al and 1 Ti; N to 1 Al"}, "after": {"eV_against_the_top_on_the_structures_mesh": -0.92, "parting_Al1–N6_Å": 4.39, "forming_N6–H11_Å": 1.03, "bonded": "Al to 4 Al and 1 Ti; N to 1 Al"}}, "at_the_top": {"bonds_to_the_slab_Å": {"Al1–Al(s)": [2.65, 2.72, 2.99, 3.09], "Al1–Ti(s)": [2.69], "N6–Al(s)": [1.95]}, "own_bonds_Å": {"C2–N6": 1.46, "N6–C7": 1.46, "Al1–H11": 1.74}, "bader_charge_e": -0.61, "bader_charges_e": {"Al1": 0.35, "C2": 0.32, "N6": -1.22, "C7": 0.32}, "work_function_eV": {"clean": 4.29, "with_it": 4.12}, "d_band_centre_of_the_bonded_atoms_when_clean_eV": 1.13, "largest_move_of_a_slab_atom_Å": 0.3, "wavenumbers_cm-1": "1084i 61 79 94 125 167 189 206 221 235 261 324 478 773 901 1032 1062 1098 1141 1211 1314 1380 1411 1415 1429 1431 1448 2872 2875 2926 2930 2973 2982", "structure_Å": "Al1 0.00 0.00 1.26; C2 3.29 -1.30 2.93; H3 3.02 -1.08 3.98; H4 3.58 -0.35 2.44; H5 4.18 -1.96 2.93; N6 2.17 -1.91 2.22; C7 1.61 -3.04 2.95; H8 1.33 -2.74 3.98; H9 2.33 -3.88 3.03; H10 0.70 -3.40 2.44; H11 1.04 -0.82 2.39; Ti(s) 0.15 -0.51 -1.38; Al(s) 2.21 -1.92 0.28; Al(s) -1.98 -1.86 0.01; Al(s) 2.21 0.92 -0.03; Al(s) -2.16 0.91 0.02"}}, "run_times": ["a search for a fragment's poses with the learned potential PET-MAD (94 atoms): 790 s on 16 vCPUs (Intel Xeon).", "a search for a step's saddles with the learned potential PET-MAD (95 atoms): 1,823 s on 16 vCPUs (AMD EPYC).", "rev-vdW-DF2 search for a saddle and its ends in our DFT code, with the learned potential PET-MAD choosing the steps (95 atoms): 408 s on 16 vCPUs (AMD EPYC).", "rev-vdW-DF2 relaxation of a slab in our DFT code (84 atoms): 24 s on 16 vCPUs (AMD EPYC).", "rev-vdW-DF2 single point on a slab in our DFT code, with a search for lower electronic states, 3 runs (84 to 95 atoms): 22 to 385 s each on 16 vCPUs (AMD EPYC).", "r²SCAN+rVV10 single point on a slab in our DFT code, with a search for lower electronic states, 2 runs (84 to 95 atoms): 85 to 135 s each on 16 vCPUs (AMD EPYC).", "optB88-vdW single point on a slab in our DFT code, with a search for lower electronic states, 2 runs (84 to 95 atoms): 35 to 92 s each on 16 vCPUs (AMD EPYC, Intel Xeon).", "RPBE single point on a slab in our DFT code, with a search for lower electronic states, 2 runs (84 to 95 atoms): 26 to 51 s each on 16 vCPUs (AMD EPYC, Intel Xeon).", "searches for saddles and their ends with a learned potential, and not DFT (95 atoms): 23 s on one shared H100.", "rev-vdW-DF2 force constants of an adsorbate by finite differences in our DFT code, 2 runs (95 atoms): 411 to 554 s each on 16 vCPUs (AMD EPYC)."]}